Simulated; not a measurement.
{"formula": "AlSiP", "space_group": "P3m1", "property": "point defect", "of": {"defect": "As on P's site", "site": ["P", "1b", "1/3", "2/3", 0.0863]}, "method": {"name": "r²SCAN supercell at one k-point, searched from several starting structures in PBEsol, corrected for its size, and set against HSE06's band edges", "program": "VASP 6.6.1, with our DFT code for the band edges and the permittivity, and pydefect 0.10.1 for the correction", "known_error": "This sort of defect wasn't checked systematically, but donors' levels deeper than 0.1 eV were 0.4 eV from measured ones on average, and anion vacancies' 0.6 eV; formation energies were 0.5 eV off for Schottky and Frenkel pairs, nearly all in halides, and a like calculation of neutral oxygen vacancies was 0.8 eV off."}, "notes": ["An electron that might trap itself beside it wasn't sought. Only the nearest neighbours are listed, so longer bonds may be left out.", "The remaining notes are on the crystal's structure and ground state.", "The gap in r²SCAN is typically 20 to 30% too narrow, by our tests."], "caution": "Some of these results are doubtful; see the notes after them.", "structure": {"cell": {"a": 3.865, "c": 9.527}, "sites": [["Al", "1a", 0, 0, 0], ["Al", "1b", "1/3", "2/3", 0.3331], ["Si", "1a", 0, 0, 0.7401], ["Si", "1c", "2/3", "1/3", 0.6586], ["P", "1b", "1/3", "2/3", 0.0863], ["P", "1c", "2/3", "1/3", 0.4181]], "relaxed_in": "r²SCAN", "starting_structure": "a calculated one from the Alexandria database"}, "values": {"host_band_gap_eV": 1.65, "stable_charges": [0], "transition_levels": [], "formation_energy_with_fermi_level_at_valence_band_top_eV": {"0": 0.19}, "formation_energy_with_fermi_level_in_mid_gap_eV": 0.19, "growth_for_these_energies": {"favours_the_defect": "most", "chemical_potentials_from_elements_at_0_K_eV": {"As": -1.25, "P": -1.49}, "in_equilibrium_with": ["the phases into which the crystal would decompose, in its place", "solid AlP from the Materials Project", "solid AlAs from the Materials Project"]}}, "ground_state": {"method": "r²SCAN", "program": "our DFT code", "energy_above_hull_meV_per_atom": 58, "magnetic_order": "none"}, "notes_on_the_results": {"notes": ["Charges from +2 to −2 were calculated, in a supercell of 54 atoms whose images lie 11.6 Å apart. There, at one mean-value k-point, away from Γ, VASP relaxed 17 defect structures with PBEsol, and then, with r²SCAN, the best at each charge that the defect held. A relaxation stops, often at its first step in the second functional, once it is predicted to gain under 4 meV more in the first or 8 meV in the second, and that gain is counted. One that runs out of steps may have up to 50 meV left. The size correction (after Kumagai and Oba) uses a static permittivity of 10.3 to 10.5 by axis. Of two sites it is on the one that is lowest at a charge of 0, by 0.04 eV in PBEsol. Its other charges were started only there, and on another site its levels may differ.", "Aligned by the mean electrostatic potential, HSE06's valence-band top lies 0.30 eV below r²SCAN's, and its conduction-band bottom 0.05 eV above r²SCAN's, whose gap is 1.30 eV with the supercell's settings. Unless it is said below, a deep level stays put while those edges move, so its depth changes by that edge's shift.", "The defect is neutral at every Fermi level, with no level in the gap.", "At a charge of 0, it has 4 Al at 2.43 Å, where P had 4 Al at 2.35 to 2.38 Å.", "These energies put the crystal 58 meV per atom above its competing phases of other formulas, so it is taken as level with them, which narrows the chemical potentials' range or fixes them.", "With the Fermi level at the valence-band top, the formation energy is 2.09 eV at a charge of +2. By these runs that charge is never stable, and in a larger cell the defect may not keep it.", "No growth is in equilibrium with so unstable a crystal. Its own atoms' chemical potentials are on average 0.06 eV higher than those that are used, and one element's may be many times that, which would shift the formation energies, but not the levels."]}, "run_times": {"this_property": ["Our DFT code, r²SCAN single point (6 atoms, 72 k-points): 5 s on 4 vCPUs (AMD EPYC).", "Our DFT code, HSE06 single point with band energies (6 atoms, 144 k-points, bands at 1 k-point): 23 s on 16 vCPUs (AMD EPYC).", "Our DFT code, r²SCAN single point with band energies (6 atoms, 144 k-points, bands at 4 k-points): 4 s on 4 vCPUs (AMD EPYC).", "Our DFT code, r²SCAN DFPT Γ-point phonons, permittivity and Born charges with their ground state (6 atoms, 144 k-points, 576-point k-mesh for the density and further k-points of its own for the field's response): 17 s on 16 vCPUs (AMD EPYC).", "pydefect, finite-size charge corrections, 14 runs: 2 to 3 s each on 4 vCPUs (AMD EPYC), summing to 31 s.", "Its runs, timed or not, include those on the perfect crystal, and any on an element, but not those behind its hull of competing phases."]}}